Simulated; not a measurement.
{"step": "Si3H8* → SiH3SiH2SiH2* + H*", "covered_by": "acac*, 3 in the cell, or 1.9 a nm²", "abbreviations": {"acac": "acetylacetonate, C5H7O2"}, "face": "NiSi(111)", "about": "Part of a network of reactions for the thermal atomic layer deposition of NiSi on itself. The slab was cut from the crystal at rev-vdW-DF2's lattice (a = 5.156, b = 3.364, c = 5.600 Å), and is 8.2 Å thick, with its lowest 57% of atoms held and Ni and Si outermost. In rev-vdW-DF2 it had the lowest surface energy, by only 1 to 3%, of 39 endings of 9 low-index faces that aren't polar, each in its smallest cell, at chemical potentials midway between those of the film's equilibria with its two neighbouring solids. In rev-vdW-DF2's tests of this slab with Cl, CO and an adatom, a finer k-mesh than the energies' moved an energy of adsorption by up to 0.01 eV (0.8%), a wider cell (where the site was the same) by 0.009 eV (0.7%), and more held layers by 0.03 eV (2.3%), where the percentages are of those energies' mean size.", "method": "Plane-wave PAW DFT in our DFT code. rev-vdW-DF2 made the structures and vibrations, from starts that learned potentials proposed, and r²SCAN+rVV10, optB88-vdW and RPBE are single points on those structures. optB88-vdW is close kin to rev-vdW-DF2, so their agreement shows little. RPBE has no dispersion, so it binds large fragments too weakly, to the slab and to each other. A star marks what is adsorbed. Energies are electronic, with no zero-point energy unless they say so. PET-MAD ran with D3 dispersion. The slab is Ni56Si64, with its lowest 68 atoms held, in a cell of 1.54 nm² by 27.5 Å, with a dipole correction. Its k-mesh is 2×2 shifted for structures and 3×3 shifted for energies, which are extrapolated from a Gaussian smearing of 0.2 eV. Each energy had a search for lower electronic states. rev-vdW-DF2's also tested for a magnet, and the other methods have spin only where it found one. In a bond or a structure the slab's atoms are marked (s) and the layer's (l), and z is from the slab's highest atom under the layer alone. Atoms count as bonded within 1.22 times the sum of their covalent radii plus 0.1 Å, and hollows of different stacking aren't told apart. Wavenumbers are with the slab held still, so by the reduced mass the stretch of a bond to one of its atoms is too low, by up to about half where that atom is much the lighter. The layer is held still too, so the stretch of a heavy atom's bond to one of its light atoms can be several times too low. The layer's copies are spectators, and whatever the equation names is added to them. Every structure has that same count, which stay whole on the slab but are arranged anew, and its energy is taken against the layer alone, as its own search arranged it, which needn't be the lowest way. What is added can squeeze the spectators into the rest of a small cell, which can cost more than on a wide face at this coverage. Only a metal atom that is added, bare or in a complex, may bond to spectators, and not if one of its ligands is their like. Any other bond to one counts as another species, and so as another step. Whether such a layer would form, or last at a process's temperature, isn't tested here. Each reactant and product is at its lowest found, in a cell of its own with the whole layer. But Si3H8* was sought by landing the free molecule, so a lower form may lie behind a barrier. A path may pass through such a form, and the values still count from the given one.", "the_layer_alone_in_rev-vdW-DF2": {"copies_by_their_bonds": {"C to 1 Ni; C to 1 Si; O to 1 Si (×2)": 2, "C to 1 Si (×2); O to 1 Ni; O to 1 Si": 1}}, "search": "The learned potential PET-MAD began 18 scans and 40 guesses with the bonds half made, tried tops in 64 further arrangements of the spectators, and refined the lowest. Another search began from a low pose of Si3H8* that DFT had relaxed. DFT tried only the lowest few paths, and a lower one may exist. Moves between sites, of the spectators too, are taken to be faster than the step.", "known_errors": ["Against 15 barriers of small molecules on Ru, Rh, Ir and NiAl, derived from measurements (three are those of functionals that match molecular beams, one of them RPBE), the mean absolute error was 0.41 eV (46% of the mean size) in rev-vdW-DF2, 0.50 (55%) in r²SCAN+rVV10, 0.35 (39%) in optB88-vdW and 0.16 (18%) in RPBE. On average rev-vdW-DF2 put the 7 from the gas 0.56 eV (77%) too low, the 5 splittings on the surface 0.29 eV (31%) too low and the 3 recombinations 0.28 eV (22%) too high. In rev-vdW-DF2, 29 differences between them of over 0.2 eV (0.87 on average) were 58% off, and 86% had the right sign. So rev-vdW-DF2 missed our pass mark (0.2 eV and 25%, with differences under 50% off and 85% right in sign). RPBE met it. Trends between faces are barely tested. No measured case had a halogen, a precursor or a large ligand, or was on Mo or a silicide.", "That check is of clean faces. Among spectators only two values were checked, water's binding among O on Ru and CO's barrier to burning among O on Rh (with 0.44 of a layer, against the measured 0.5), and the mean absolute error was 0.18 eV (20% of the mean size) in rev-vdW-DF2, 0.33 (37%) in r²SCAN+rVV10, 0.18 (21%) in optB88-vdW and 0.27 (30%) in RPBE. These are too few for a pass.", "A lower arrangement may exist. A fragment that is no step's reactant has seldom had such a start.", "Of 161 random states and tops on covered faces, a search twice as long from another seed found one lower by over 0.1 eV for 29 (18%), by 1.12 eV at most, and only a higher one for 25. It found one for 1 of the 2 that had none.", "In 14 random cases with no spin in the narrower cells, VASP's r²SCAN+rVV10 gave the saddles' heights over their two ends within 0.008 eV of this program's on average (1.0% of their mean size), and 0.04 eV at worst."], "outcome": "The top is a saddle that was converged on DFT's forces, with a negative curvature along its mode. DFT relaxations from its two sides gave the structures before and after it. Those could stop at 0.05 eV/Å, so either may be a shelf and no true minimum.", "top_above_the_reactants_eV": {"covered": {"rev-vdW-DF2": 0.32, "r²SCAN+rVV10": 0.31, "optB88-vdW": 0.41, "RPBE": 0.31, "range": "0.10 eV, 30% of their mean size (0.10 eV without RPBE)"}, "clean": {"rev-vdW-DF2": -0.02, "r²SCAN+rVV10": -0.21, "optB88-vdW": 0.15, "RPBE": 0.1}}, "top_above_the_free_molecule_eV": {"covered": {"rev-vdW-DF2": -0.2, "r²SCAN+rVV10": -0.23, "optB88-vdW": -0.28, "RPBE": 0.81, "range": "1.09 eV, 287% of their mean size (0.08 eV without RPBE)", "signs": "differ, but only by RPBE's"}, "clean": {"rev-vdW-DF2": -0.62, "r²SCAN+rVV10": -0.84, "optB88-vdW": -0.52, "RPBE": 0.38}}, "top_above_the_products_eV": {"covered": {"rev-vdW-DF2": 1.46, "r²SCAN+rVV10": 1.71, "optB88-vdW": 1.43, "RPBE": 1.31, "range": "0.40 eV, 27% of their mean size (0.28 eV without RPBE)"}, "clean": {"rev-vdW-DF2": 1.2, "r²SCAN+rVV10": 1.26, "optB88-vdW": 1.29, "RPBE": 1.23}}, "reaction_energy_eV": {"covered": {"rev-vdW-DF2": -1.14, "r²SCAN+rVV10": -1.4, "optB88-vdW": -1.02, "RPBE": -1.01, "range": "0.39 eV, 34% of their mean size (0.38 eV without RPBE)", "signs": "agree"}, "clean": {"rev-vdW-DF2": -1.22, "r²SCAN+rVV10": -1.47, "optB88-vdW": -1.14, "RPBE": -1.12}}, "rise_of_the_top_from_the_clean_face_eV": {"rev-vdW-DF2": 0.42, "r²SCAN+rVV10": 0.61, "optB88-vdW": 0.24, "RPBE": 0.43, "range": "0.37 eV, 87% of their mean size (0.37 eV without RPBE)", "signs": "agree"}, "rates": {"about": "By transition-state theory, at kT/h over the highest in free energy of the top and the two sides, with no tunnelling, diffusion or count of equivalent paths. Where two fragments meet, a constant is per site, and is to be multiplied by both coverages. The adsorbate's atoms vibrate harmonically on a rigid slab, with imaginary modes and those under 50 cm⁻¹ raised to that, which understates the entropy of what is loosely bound. They leave out the layer's own vibrations and the entropy of its arrangements.", "°C": [200, 300, 400], "forward": {"rev-vdW-DF2_zero_point_change_to_the_top_eV": -0.07, "rev-vdW-DF2_prefactor_over_the_top_at_300_°C_per_s": "2.4e+12", "log10_rate_constant_per_s": {"rev-vdW-DF2": [9.7, 10.2, 10.5], "r²SCAN+rVV10": [9.8, 10.3, 10.6], "optB88-vdW": [8.7, 9.4, 9.9], "RPBE": [9.8, 10.3, 10.6], "range": [1.1, 0.9, 0.7], "range_without_RPBE": [1.1, 0.9, 0.7]}}, "backward": {"rev-vdW-DF2_zero_point_change_to_the_top_eV": -0.06, "rev-vdW-DF2_prefactor_over_the_top_at_300_°C_per_s": "2.9e+13", "log10_rate_constant_per_s": {"rev-vdW-DF2": [-1.6, 1.1, 3.0], "r²SCAN+rVV10": [-4.3, -1.1, 1.1], "optB88-vdW": [-1.3, 1.4, 3.2], "RPBE": [0.0, 2.4, 4.1], "range": [4.3, 3.5, 3.0], "range_without_RPBE": [3.0, 2.5, 2.1]}}, "from_the_gas": {"about": "Of an ideal gas that is trapped at every collision, and then either leaves or takes this step, on 15 sites a nm². It assumes a free way to where the path begins, which may be a ready hole in the layer, so the real chance may be orders of magnitude lower.", "collisions_per_site_and_s_at_10_Pa": [8400.0, 7600.0, 7000.0], "log10_chance_per_collision_if_the_way_in_is_free": {"rev-vdW-DF2": [-2.5, -2.8, -2.9], "r²SCAN+rVV10": [-2.2, -2.5, -2.7], "optB88-vdW": [-1.6, -2.1, -2.3], "RPBE": [-13.2, -11.6, -10.5], "range": [11.6, 9.5, 8.2], "range_without_RPBE": [0.9, 0.7, 0.6]}}}, "in_rev-vdW-DF2": {"apart": {"Si3H8*": "it lies clear of the slab", "H*": "H to 1 Si", "SiH3SiH2SiH2*": "Si to 1 Ni and 1 Si; H to 1 Ni"}, "along_the_path": {"before": {"eV_against_the_top_on_the_structures_mesh": -0.3, "parting_Si1–H2_Å": 1.5, "bonded": "it lies clear of the slab"}, "top": {"eV_against_the_top_on_the_structures_mesh": 0.0, "parting_Si1–H2_Å": 1.62, "bonded": "H to 1 Si"}, "after": {"eV_against_the_top_on_the_structures_mesh": -0.63, "parting_Si1–H2_Å": 2.56, "bonded": "Si to 1 Si; H to 1 Si"}}, "at_the_top": {"bonds_to_the_slab_Å": {"H2–Si(s)": [1.85]}, "own_bonds_Å": {"Si1–H2": 1.62, "Si1–H3": 1.51, "Si1–H4": 1.5, "Si1–Si5": 2.36, "Si5–H6": 1.49, "Si5–H7": 1.5, "Si5–Si8": 2.35, "Si8–H9": 1.5, "Si8–H10": 1.49, "Si8–H11": 1.5}, "bader_charge_e": -0.18, "bader_charges_e": {"Si1": 1.7, "Si5": 1.28, "Si8": 1.9}, "work_function_eV": {"the_layer_alone": 3.85, "with_it": 4.01}, "wavenumbers_cm-1": "193i 33 50 70 75 105 112 117 272 318 380 419 431 475 485 578 642 669 726 846 849 891 897 917 922 1378 2059 2110 2125 2133 2148 2156 2197", "to_the_nearest_spectators_Å": ["H6–H(l) 2.07", "Si5–H(l) 2.85", "Si1–O(l) 3.65"], "structure_Å": "Si1 0.00 0.00 2.56; H2 -0.27 0.81 1.18; H3 -0.46 1.15 3.43; H4 -1.12 -1.00 2.52; Si5 1.62 -0.91 4.01; H6 2.60 -1.82 3.35; H7 2.40 0.17 4.70; Si8 0.40 -2.06 5.66; H9 -0.41 -1.08 6.45; H10 -0.54 -3.04 5.04; H11 1.29 -2.80 6.61; Si(s) -1.35 1.09 -0.29; H(l) 3.41 -3.25 2.09; H(l) 2.56 1.32 2.51; O(l) -1.25 3.35 1.83"}}, "notes": ["Some of the clean face's values are from a cell of another width.", "The two faces' tops are bound in unlike ways, so their difference includes a change of path.", "Where a top lies below the reactants or the products, the barrier is only the rise to the higher of those.", "In RPBE the reactant lies above the free molecule at this structure, so barriers and rates from that state mean little there."], "doubts": ["Some of these results are doubtful; see the notes after them."], "notes_on_the_results": {"doubts": ["In rev-vdW-DF2 1 of 4 starts of Si3H8* didn't stay as they were. The lowest of those became SiH3SiH2SiH2* + H*, 0.23 eV above the given state, which may be short-lived.", "In rev-vdW-DF2 3 of 5 starts of Si3H8* on the clean face didn't stay as they were. The lowest of those became SiH3SiH2SiH2* + H*, 0.87 eV below the given state, which may be short-lived."]}, "run_times": ["a search for a fragment's layers with the learned potential PET-MAD (190 atoms): 1,984 s on 16 vCPUs (AMD EPYC).", "anneals by molecular dynamics, and relaxations with a learned potential, and not DFT (162 atoms): 159 s on one shared H100.", "relaxations with a learned potential, and not DFT (162 atoms): 2 s on one shared H100.", "rev-vdW-DF2 relaxation of a slab in our DFT code, 4 runs (162 atoms): 160 to 664 s each on 16 vCPUs (AMD EPYC).", "rev-vdW-DF2 single point on a slab in our DFT code, with a search for lower electronic states, 3 runs (162 to 173 atoms): 80 to 921 s each on 16 vCPUs (AMD EPYC).", "a search for a fragment's poses with the learned potential PET-MAD (131 atoms): 1,126 s on 16 vCPUs (AMD EPYC).", "a search for a step's saddles with the learned potential PET-MAD, 3 runs (131 to 173 atoms): 1,390 to 3,629 s each on 16 vCPUs (AMD EPYC, Intel Xeon).", "a search for a fragment's poses among spectators with the learned potential PET-MAD (173 atoms): 1,388 s on 16 vCPUs (AMD EPYC).", "rev-vdW-DF2 search for a saddle and its ends in our DFT code, with the learned potential PET-MAD choosing the steps, 2 runs (173 atoms): 1,256 to 2,752 s each on 16 vCPUs (AMD EPYC, Intel Xeon).", "r²SCAN+rVV10 single point on a slab in our DFT code, with a search for lower electronic states, 2 runs (162 to 173 atoms): 418 to 442 s each on 16 vCPUs (AMD EPYC, Intel Xeon).", "optB88-vdW single point on a slab in our DFT code, with a search for lower electronic states, 2 runs (162 to 173 atoms): 122 to 132 s each on 16 vCPUs (AMD EPYC, Intel Xeon).", "RPBE single point on a slab in our DFT code, with a search for lower electronic states, 2 runs (162 to 173 atoms): 87 to 101 s each on 16 vCPUs (AMD EPYC, Intel Xeon).", "rev-vdW-DF2 force constants of an adsorbate by finite differences in our DFT code, 2 runs (173 atoms): 772 to 1,210 s each on 16 vCPUs (AMD EPYC)."]}